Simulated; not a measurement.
{"formula": "Co3ZnB2", "space_group": "C2/m", "property": "orbital make-up of the electronic states", "method": {"name": "r²SCAN, with Löwdin's projections of the states", "program": "our DFT code", "known_error": "In our tests on 61 crystals, our DFT code and VASP agreed within 0.05 eV on a centre and 1 point on a share nine times in ten, but another choice of orbitals often changes a share by 10 to 60% of itself, and typically moves a centre by 0.1 eV, or by 0.3 for an early metal's d and 0.7 for a metal's p."}, "notes": ["Our DFT code projects the states on free atoms' orbitals, made orthogonal by Löwdin's method, and our own script averages over energy, so counts and shares are approximate.", "A shell's centre is the mean energy of the middle 80% of its filled states, over all its element's atoms, and its marks are the means around their 10% and 90% points. Its count includes its share of the bonds, so a formally empty shell has one too.", "In our tests against measurement (in arXiv:1505.05245 and arXiv:2007.11150), r²SCAN put the d states of Zn and Cd 1.6 to 3.2 eV too high.", "Energies are from the Fermi level, and states are counted down to −12 eV, or −17 for Zn 3d and B 2p. A shell may have gaps between its marks, so its centre is a mean and needn't be a level. Weight in a distant band can pull a mark far out, and the centre too.", "Densities of states are of both spins, and are converged to about 5%, except beside narrow peaks and in dips. Those at the Fermi level are averaged over about 0.1 eV, so beside a steep edge they take in its tail.", "The rest of the states lies in shells that aren't named, such as most elements' outer s, or in no orbital, as between the atoms. Most metals' empty p shells aren't projected on, so their neighbours' counts and shares take in part of that weight.", "The remaining notes are on the crystal's structure and ground state.", "r²SCAN puts the magnetic metals Cr, Fe and Co too low in energy beside many of their compounds, so one that has been made can seem unstable, most of all where that element is among its competing phases.", "r²SCAN can give a metal moments that are too large, or that the real one lacks, and can choose the wrong order."], "caution": "The crystal's structure or ground state is in some doubt; see the notes after the results.", "values": {"filled_shells": {"Co 3d": {"electrons_per_atom": 7.9, "centre_eV": -2.42, "lower_mark_eV": -5.2, "upper_mark_eV": -0.7}, "Zn 3d": {"electrons_per_atom": 10.0, "centre_eV": -7.47, "lower_mark_eV": -8.0, "upper_mark_eV": -6.7}, "B 2p": {"electrons_per_atom": 2.7, "centre_eV": -5.51, "lower_mark_eV": -9.7, "upper_mark_eV": -2.1}}, "states_at_the_fermi_level_per_eV_per_atom": 0.33, "mean_states_per_eV_per_atom_in_ranges_from_the_fermi_level": {"−1.5 to 0 eV": 0.92, "−0.3 to 0 eV": 0.52, "0 to 0.3 eV": 0.29, "0 to 1.5 eV": 0.44}, "shares_at_the_fermi_level_percent": {"Co 3d": 80, "B 2p": 9, "Zn 3d": 1, "the rest": 10}, "states_at_the_fermi_level_per_eV_per_atom_of_its_element": {"Co 3d": 0.52, "Zn 3d": 0.013, "B 2p": 0.09}}, "structure": {"cell": {"a": 9.671, "b": 2.696, "c": 8.526, "beta": 100.63}, "sites": [["Co", "4i", 0.0121, 0, 0.2119], ["Co", "4i", 0.1343, 0, 0.5009], ["Co", "4i", 0.287, 0, 0.246], ["Zn", "4i", 0.3638, 0, 0.9799], ["B", "4i", 0.3406, 0, 0.6829], ["B", "4i", 0.4847, 0, 0.386]], "relaxed_in": "r²SCAN", "starting_structure": "a calculated one, made by putting other elements into a structure from the Materials Project or the Crystallography Open Database and relaxing it with the learned potential PET-OMat"}, "ground_state": {"method": "r²SCAN", "program": "our DFT code", "energy_above_hull_meV_per_atom": 43, "magnetic_order": "antiferromagnetic"}, "notes_on_the_results": {"notes": ["Within 1.5 eV of the Fermi level the density of states, per eV and atom and averaged over about 0.1 eV, is highest (1.39) at −1.45 eV. Within 1.5 eV of the Fermi level it is lowest (0.25) at the upper end of that range.", "The remaining notes are on the crystal's structure and ground state.", "Against the structure on which the magnetic orders were first compared, the lowest one's relaxation strains the crystal by up to 2.9% and shifts atoms by up to 0.11 Å."]}, "run_times": {"this_property": ["Our DFT code, r²SCAN single point with density of states (24 atoms, 260 k-points, 1,344-point k-mesh for the density of states, spin-polarised): 2.7 min on 16 vCPUs (AMD EPYC)."]}}